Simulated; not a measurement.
{"formula": "Sr2PtHfO6", "space_group": "C2/m", "property": "Seebeck coefficient against doping and temperature", "of": {"carriers": "holes"}, "method": {"name": "Boltzmann equation at a constant relaxation time, on r²SCAN's bands with spin–orbit coupling", "program": "The DFT code and BoltzTraP2 26.3.1", "known_error": "In our only tests with gaps over 1 eV in r²SCAN, on three oxides and TiCoSb, whose gaps reach 2.2 eV, it fell short of all 14 measured coefficients, typically by a third."}, "notes": ["BoltzTraP2 interpolated the bands from 614 k-points that symmetry leaves distinct, and misses further points near the edges by about 1 meV.", "Each mass is that of one parabolic band with as many holes and the same conductivity or Seebeck coefficient.", "The values without an axis are for grains of all orientations side by side. In so low a symmetry the axes are the conductivity's principal ones, which are found anew at each doping and temperature.", "While one sign of carrier conducts, the coefficient depends on how the relaxation time changes with energy, and not on its length. The second set of values has scattering in proportion to the density of states, which in doped crystals missed measurements by more, nearly always falling short, and sometimes had the wrong sign.", "Doping only moves the Fermi level in the static crystal's bands, which is crude at 10²¹ per cm³. Phonon drag and polarons are left out, and whether the crystal can be so doped or so heated isn't calculated.", "The remaining notes are on the crystal's structure and ground state.", "In our tests on compounds of Rh, Ir, Pd, Pt or Au with oxygen or a halogen, the gap in r²SCAN was typically 30 to 50% narrower than HSE06's, which may itself be too wide."], "caution": "Some of these results are doubtful; see the notes after them.", "values": {"net_doping_per_cm3": [1e+18, 1e+19, 1e+20, 1e+21], "seebeck_coefficient_microvolt_per_K": {"300 K": [740, 542, 345, 158], "600 K": [806, 608, 410, 212], "900 K": [833, 635, 436, 237]}, "seebeck_coefficient_with_scattering_by_density_of_states_microvolt_per_K": {"300 K": [683, 485, 291, 125], "600 K": [790, 591, 394, 208], "900 K": [840, 642, 444, 250]}, "seebeck_coefficient_by_axis_microvolt_per_K": {"best conducting": {"300 K": [735, 537, 340, 154], "600 K": [802, 603, 405, 208], "900 K": [830, 632, 433, 234]}, "second": {"300 K": [736, 538, 341, 155], "600 K": [802, 604, 405, 208], "900 K": [829, 631, 432, 233]}, "third": {"300 K": [752, 554, 357, 170], "600 K": [817, 619, 421, 223], "900 K": [842, 643, 445, 245]}}, "conductivity_over_relaxation_time_1e18_per_ohm_m_s": {"300 K": [0.0081, 0.081, 0.81, 7.6], "600 K": [0.0069, 0.069, 0.69, 6.6], "900 K": [0.0061, 0.061, 0.61, 5.9]}, "conductivity_over_relaxation_time_by_axis_1e18_per_ohm_m_s": {"best conducting": {"300 K": [0.0092, 0.092, 0.91, 8.5], "600 K": [0.0075, 0.075, 0.75, 7.1], "900 K": [0.0065, 0.065, 0.65, 6.2]}, "second": {"300 K": [0.0087, 0.087, 0.86, 8.1], "600 K": [0.0072, 0.072, 0.71, 6.8], "900 K": [0.0062, 0.062, 0.62, 5.9]}, "third": {"300 K": [0.0064, 0.064, 0.64, 6.4], "600 K": [0.006, 0.06, 0.6, 5.9], "900 K": [0.0056, 0.056, 0.55, 5.4]}}, "fermi_level_below_the_valence_band_top_eV": {"300 K": [-0.16, -0.1, -0.04, 0.04], "600 K": [-0.37, -0.25, -0.13, 0.0], "900 K": [-0.6, -0.42, -0.24, -0.05]}, "conductivity_mass_in_electron_masses": {"300 K": [3.5, 3.5, 3.5, 3.7], "600 K": [4.1, 4.1, 4.1, 4.3], "900 K": [4.6, 4.6, 4.7, 4.8]}, "seebeck_mass_in_electron_masses": {"300 K": [6.8, 6.8, 6.8, 6.6], "600 K": [5.6, 5.6, 5.6, 5.3], "900 K": [4.6, 4.6, 4.6, 4.4]}, "highest_power_factor_over_relaxation_time_1e10_W_per_m_K2_s": {"300 K": 19, "600 K": 30, "900 K": 33}, "doping_at_that_power_factor_per_cm3": {"300 K": 1e+21, "600 K": 1e+21, "900 K": 1e+21}, "seebeck_coefficient_at_that_power_factor_microvolt_per_K": {"300 K": 161, "600 K": 212, "900 K": 237}, "gap_of_these_bands_eV": 2.11}, "structure": {"cell": {"a": 9.821, "b": 5.658, "c": 5.724, "beta": 125.46}, "sites": [["Sr", "4i", 0.2515, 0, 0.7564], ["Pt", "2a", 0, 0, 0], ["Hf", "2d", 0, 0.5, 0.5], ["O", "4i", 0.247, 0, 0.3093], ["O", "8j", 0.0334, 0.247, 0.7862]], "relaxed_in": "r²SCAN", "starting_structure": "a calculated one, made by putting other elements into a structure from the Materials Project or the Crystallography Open Database and relaxing it with the learned potential PET-OMat"}, "ground_state": {"method": "r²SCAN", "program": "dft", "energy_above_hull_meV_per_atom": 0, "magnetic_order": "none"}, "notes_on_the_results": {"notes": ["The bands have a gap of 2.11 eV, against a gap of 2.18 eV without spin–orbit coupling.", "Within 0.3 eV of their top, the valence bands have maxima at the zone-boundary point k = (0.5, 0.5, −0.5) (2 valleys) and at the zone-boundary point k = (1, 0, 0) (one valley, 0.02 eV lower). Here k is in the reciprocal axes of the conventional cell. Valleys with a barrier of under 15 meV between them count as one.", "The highest power factor is sought among the dopings of 10¹⁷ to 10²¹ per cm³ that give the coefficient the carriers' own sign, and leave the Fermi level within 0.5 eV of the gap. At 600 and 900 K it is still rising at one of those limits."]}, "run_times": {"this_property": ["r²SCAN+SOC single point with band energies, 3 runs (10 atoms, 4×4×4 k-mesh): from 25 s (bands at 88 k-points) to 45 s (bands at 301 k-points) on 16 vCPUs (Intel Xeon), summing to 1.9 min.", "BoltzTraP2, band interpolation and Boltzmann transport (10 atoms, 5 bands, 614 irreducible k-points): 9 s on 4 vCPUs (AMD EPYC).", "BoltzTraP2, band interpolation and search for valleys (10 atoms, 5 bands, 614 irreducible k-points): 7 s on 4 vCPUs (AMD EPYC).", "Together these used 31 vCPU-minutes."]}}